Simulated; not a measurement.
{"formula": "LaTiSbO6", "space_group": "P312", "property": "Bader charges", "method": {"name": "r²SCAN, with Bader's analysis of the density", "program": "our DFT code", "known_error": "In our tests on over 100 crystals, our DFT code's and VASP's mean charges of an element differed by 0.01 e in the median, and by about 0.3 e at most, in perchlorates, where our DFT code's match a calculation with all the electrons."}, "notes": ["A Bader charge is not an oxidation state: in a salt it's usually smaller, and in an alloy it also counts how the atoms share the space.", "Our own script averages the atoms' charges, and gives any maximum of the density on a bond between two like atoms of a non-metal or metalloid to those atoms.", "The values leave out spin–orbit coupling.", "The remaining notes are on the crystal's structure and ground state.", "In a wide-gap oxide of Ti, V, Nb, Ta, Mo or W, the gap in r²SCAN is typically 0 to 15% below the measured edge of absorption, by our tests."], "caution": "The crystal's structure or ground state is in some doubt; see the notes after the results.", "values": {"mean_charges_e": {"La": 2.32, "Ti": 2.36, "Sb": 3.07, "O": -1.29}, "mean_basin_volumes_Å3": {"La": 19.3, "Ti": 6.8, "Sb": 8.9, "O": 14.6}}, "structure": {"cell": {"a": 5.225, "c": 5.187}, "sites": [["La", "1a", 0, 0, 0], ["Ti", "1d", "1/3", "2/3", 0.5], ["Sb", "1f", "2/3", "1/3", 0.5], ["O", "6l", 0.0019, 0.3754, 0.289]], "relaxed_in": "r²SCAN", "starting_structure": "a calculated one from the Materials Project"}, "ground_state": {"method": "r²SCAN", "program": "our DFT code", "energy_above_hull_meV_per_atom": 8, "magnetic_order": "none"}, "notes_on_the_results": {"notes": ["The remaining notes are on the crystal's structure and ground state.", "The crystal lies 8 meV per atom above another structure of this formula, one built by analogy with a form of LaTiTaO₆, in space group Pna2_1."]}, "run_times": {"this_property": ["Our DFT code, r²SCAN single point with Bader charges (9 atoms, 7×7×7 k-mesh): 15 s on 4 vCPUs (AMD EPYC)."]}}